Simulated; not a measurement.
{"reaction": "[In(H₂O)₆]³⁺ + C₆H₈N₃O₂⁻ ⇌ [In(C₆H₈N₃O₂)(H₂O)₃]²⁺ + 3 H₂O", "what": "Binding of C₆H₈N₃O₂⁻, to give In(III) with 1 × L-histidinate, at a net charge of +2", "ligand": {"name": "L-histidinate", "as_a_neutral_molecule": "C₆H₉N₃O₂", "SMILES_without_its_movable_protons,_and_with_its_donors_numbered": "[NH2:1][C@@H](Cc1c[n-:5]c[n:4]1)C([O-:2])=[O:3]"}, "about": "An equilibrium in water at 25 °C and infinite dilution, of the sort that decides what wet etches, cleans and polishes dissolve and keep in solution. A complex here has one central atom, and is given in its lowest form found, with whatever number of bound waters that has. Ions and ligands are crossed to fill series, so many of these species would really precipitate, polymerise or react further, or form too slowly to be seen, and none of that is considered.", "series": ["Binding of C₆H₈N₃O₂⁻, to give M(III) with 1 × L-histidinate, at a net charge of +2", "Binding of L, with a charge of −1, to give In(III) with 1 × L, at a net charge of +2", "Binding of C₆H₈N₃O₂⁻, to give In(III) with n × L-histidinate, at a net charge of +3 − n"], "method": {"solvent": "There are two models of the water, both inside a continuum. The fuller one gives each solute 12 explicit outer waters, beyond any that are bound to its centre. The other has no outer waters. The continuum has no hydrogen bonds, and hydrates small or highly charged ions too weakly, so without outer waters a reaction that neutralises charge is often too favourable by many powers of ten.", "structures": "The learned potential OrbMol-v2, with a cheap continuum and corrections from DFT, searched the number of bound waters, the donors, the protons' places, the shape and the conformation. The lowest forms were then relaxed in B3LYP-D4 by PySCF, in C-PCM water with SMD's radii, with def2-SVP on H to F, def2-TZVP on heavier atoms (less the main groups' f functions), and diffuse functions on N, chalcogens and halogens. They were ranked by their free energy in ωB97M-V, the main method, less 8 kJ/mol for each bound water, which is our estimate of its gain from outer waters. The lowest was given outer waters, as were any close second and any likely form with one or two more bound waters, which may last only among outer ones. The lowest of those was then taken, by that method and the potential's vibrations, or by DFT's own where those were in doubt. It's used in every method. The model with no outer waters uses the form from which that cluster was begun, which needn't be its own lowest. Except under its clusters, a species is described below as it is with no outer waters.", "outer_waters": "The learned potential searched about 250 arrangements of the outer waters on that form, and B3LYP-D4 relaxed the whole of the likeliest cluster in which the solute keeps its protons and ligands. Its vibrations are from one-sided differences of DFT's forces, less the potential's estimate of their anharmonic error. A solute X has the chemical potential of X(H₂O)₁₂, less that of (H₂O)₁₂ at a twelfth of the liquid's concentration. One minimum so stands for the liquid's many arrangements. Bound waters may come off as it relaxes, which leaves more than 12 outer ones, and those further ones are subtracted at water's own chemical potential. The solute's conformation isn't searched again among the waters, so it may keep an inner hydrogen bond that they would really open. A free ligand, or an ion with only water's ligands, usually has the mean of two or three independent searches. Any CCSD(T) value with outer waters is ωB97M-V's, plus what CCSD(T) changes in the reaction without them, in which each proton is for this counted as H₃O⁺ less H₂O. There is none if a species has another form among the waters.", "free_energies": "All methods share the terms for nuclear motion: a rigid rotor with B3LYP-D4's unscaled harmonic vibrations, from differences of its forces, with Grimme's free-rotor entropy for modes under about 100 cm⁻¹. Small imaginary wavenumbers, which waters' nearly free turns often give, count as real. The terms include the spin's multiplicity and the symmetry number, which for a complex and its clusters is that of its donors on the nearest ideal polyhedron, halved if it's chiral and its ligand isn't. A linear complex has the whole molecule's, if that is larger. Other forms, conformers and orbital degeneracy aren't counted. Solutes are at 1 mol/L, and water is the pure liquid.", "energies": "Final energies are single points by PySCF, in the def2-TZVPD basis with density fitting, in SMD's continuum of water at 25 °C, with SMD18's radii for Br and I and at least 2 Å for each metal. Elements past Kr have def2's scalar-relativistic core potentials, and there is no other relativity, no spin–orbit coupling and no counterpoise correction. The second continuum is C-PCM, with 1.2 times the van der Waals radii (1.32 Å for H, and at least 2.4 Å for metals) and no surface tensions. The values in a vacuum are on the same structures. There most ions with two or more negative charges don't bind their last electrons, which only the basis holds in.", "water": "With outer waters, a water molecule's chemical potential is the step from (H₂O)₁₂ to (H₂O)₁₃, by the means of about 16 searches of each. Without them, it's that of one molecule in the continuum, at 55.34 mol/L.", "properties": "Charges, spins and Wiberg's bond orders are of ωB97M-V's orbitals in SMD, in intrinsic atomic orbitals that are built on the free atoms' Hartree–Fock orbitals. The frontier levels are that calculation's too, where the lowest empty one is often a diffuse state, and the dipole is about the centre of mass.", "tests": "Of 464 species that were searched again with twice the starts, 13 came out over 14 kJ/mol lower with outer waters, which is 2.5 powers of ten in a constant, and 13 as much higher. The largest fall was 25 kJ/mol. Of 925 searches of outer waters on ions that had several, 1 ended over 25 kJ/mol above their middle one, or the lower of two. Such a stray is left out, but wouldn't be noticed in a complex with a ligand, which nearly always has only one. In 189 reactions with no outer waters, ωB97M-V/def2-QZVPPD was 2.9 kJ/mol from the main method on average (4.2% of their free energies' mean size). In 189 reactions with no outer waters, ωB97M-V by Psi4 was 0.9 kJ/mol from the main method on average (1.3% of their free energies' mean size).", "runs": "The runs below include those on rival forms, whose warnings needn't apply to the forms that are used."}, "doubts": ["Some of these results are doubtful; see the notes after them."], "results": [{"model": "with 12 outer waters", "equation": "[In(H₂O)₆]³⁺ + C₆H₈N₃O₂⁻ ⇌ [In(C₆H₈N₃O₂)(H₂O)₃]²⁺ + 3 H₂O", "known_error": "Against 553 binding constants that were measured, or follow from measured constants, ωB97M-V's values with 12 outer waters were 2.5 powers of ten off on average (50% of their mean size), with a mean error of +1.8. The other methods' average misses were: PBE0-D3(BJ) 3.3, r²SCAN-D4 2.9, CCSD(T) 2.5 (on 131). Between like-charged cases that differ only in the ion or the ligand, the 2741 changes were off by 67% of their measured mean size, and 92% of the 1754 of a power of ten or more had the right sign. Within one oxidation state, the 2708 changes were off by 67% of their measured mean size, and 92% of the 1736 of a power of ten or more had the right sign. The check of ωB97M-V, whose marks were 2 powers of ten, 50% and 85%, was missed. For the 80 with a ligand that we class, like this one, as binding by three or more donors, the mean error was +6.2, with a standard deviation of 4.0. For the 51 with this case's charges, the mean error was +0.3, with a standard deviation of 2.1. For the 17 with this ion, the mean error was +0.4, with a standard deviation of 2.4. For the 4 with this ligand, the mean error was +4.6.", "scatter": "Independent searches of one solute's outer waters scatter by about 6 kJ/mol, which here is a standard deviation of about 1.4 in the value.", "log₁₀ K of binding": {"ωB97M-V": 13.0, "PBE0-D3(BJ)": 15.0, "r²SCAN-D4": 12.2}, "agreement": "The 3 methods agree in sign, and span 2.8, or 22% of ωB97M-V's value. They share the structures and the model of the water, whose errors aren't in that spread."}, {"model": "with no outer waters", "equation": "[In(H₂O)₆]³⁺ + C₆H₈N₃O₂⁻ ⇌ [In(C₆H₈N₃O₂)(H₂O)₃]²⁺ + 3 H₂O", "known_error": "Against 553 binding constants that were measured, or follow from measured constants, ωB97M-V's values with no outer waters were 9.3 powers of ten off on average (185% of their mean size), with a mean error of +9.3. The other methods' average misses were: PBE0-D3(BJ) 10.0, r²SCAN-D4 10.1, LC-ωPBE-D3(BJ) 10.4, CCSD(T) 9.1 (on 188). Between like-charged cases that differ only in the ion or the ligand, the 2741 changes were off by 121% of their measured mean size, and 93% of the 1754 of a power of ten or more had the right sign. Within one oxidation state, the 2708 changes were off by 120% of their measured mean size, and 93% of the 1736 of a power of ten or more had the right sign. The check of ωB97M-V, whose marks were 2 powers of ten, 50% and 85%, was missed. For the 80 with a ligand that we class, like this one, as binding by three or more donors, the mean error was +16.8, with a standard deviation of 9.9. For the 51 with this case's charges, the mean error was +10.5, with a standard deviation of 5.4. For the 17 with this ion, the mean error was +11.2, with a standard deviation of 5.1. For the 4 with this ligand, the mean error was +11.7.", "log₁₀ K of binding": {"ωB97M-V": 26.3, "PBE0-D3(BJ)": 27.5, "r²SCAN-D4": 25.8, "LC-ωPBE-D3(BJ)": 29.2}, "agreement": "The 4 methods agree in sign, and span 3.4, or 13% of ωB97M-V's value. They share the structures and the model of the water, whose errors aren't in that spread.", "in_another_continuum": {"ωB97M-V in C-PCM": 37.1}}], "free_energy's_parts_kJ_per_mol": {"ωB97M-V energy in a vacuum": -1308.4, "ωB97M-V SMD solvation": 1191.1, "B3LYP-D4 nuclear motion, with spin and symmetry": -32.9, "total with no outer waters": -150.2, "ωB97M-V change to the model with outer waters": 75.7, "total with 12 outer waters": -74.5}, "species": [{"species": "[In(H₂O)₆]³⁺", "spin": "singlet", "coordination_number": 6, "shape": "octahedral", "bonds_to_the_centre": [{"donor": "H₂O", "B3LYP-D4_lengths_Å": [2.191, 2.192, 2.193, 2.193, 2.197, 2.199], "ωB97M-V_bond_orders": [0.33, 0.33, 0.33, 0.33, 0.33, 0.33]}], "ωB97M-V_charges_e": {"In": 1.79, "H₂O, on average": 0.2}, "most_positive_proton": {"on": "O", "ωB97M-V_charge_e": 0.451, "B3LYP-D4_bond_length_Å": 0.974}, "ωB97M-V_levels_eV": {"highest filled": -13.05, "lowest empty": -0.287}, "ωB97M-V_dipole_D": 6.04, "ωB97M-V_SMD_solvation_energy_kJ_per_mol": -1974.4, "B3LYP-D4_zero_point_energy_kJ_per_mol": 389.9, "symmetry_number": 24, "searched": {"relaxations by the learned potential": 264, "constitutions ranked by DFT": 9, "forms that DFT began to relax": 6}, "other_forms": [{"form": "[In(H₂O)₇]³⁺", "spin": "singlet", "shape": "capped trigonal prismatic", "donors": {"H₂O": 7}, "free_energy_above_it_with_no_outer_waters_kJ_per_mol": {"ωB97M-V": 15.3, "PBE0-D3(BJ)": 21.7, "r²SCAN-D4": 11.4, "LC-ωPBE-D3(BJ)": 23.9}}, {"form": "[In(H₂O)₈]³⁺", "spin": "singlet", "shape": "square antiprismatic", "donors": {"H₂O": 8}, "free_energy_above_it_with_no_outer_waters_kJ_per_mol": {"ωB97M-V": 23.5, "PBE0-D3(BJ)": 35.5, "r²SCAN-D4": 18.6, "LC-ωPBE-D3(BJ)": 40.1}}], "forms_compared_with_outer_waters": {"about": "Each is from its own search, and as DFT left it. Their free energies are by ωB97M-V and the learned potential's vibrations, and are unsure by about 10 kJ/mol. ", "forms": [{"form": "[In(H₂O)₆]³⁺", "spin": "singlet", "shape": "octahedral", "donors": {"H₂O": 6}, "free_energy_kJ_per_mol": 0}, {"form": "[In(H₂O)₈]³⁺", "spin": "singlet", "shape": "dodecahedral", "donors": {"H₂O": 8}}]}, "its_clusters_with_outer_waters": [{"hydrogen_bonds_given_to_the_outer_waters": 12, "hydrogen_bonds_taken_from_them": 3, "ωB97M-V_charge_on_them_e": 0.91, "B3LYP-D4_bonds_to_the_centre_Å": {"H₂O": [2.196, 2.199, 2.2, 2.203, 2.204, 2.215]}, "ωB97M-V_chemical_potential_less_that_with_no_outer_waters_kJ_per_mol": -68.6}, {"hydrogen_bonds_given_to_the_outer_waters": 12, "hydrogen_bonds_taken_from_them": 2, "ωB97M-V_charge_on_them_e": 0.98, "B3LYP-D4_bonds_to_the_centre_Å": {"H₂O": [2.168, 2.185, 2.198, 2.198, 2.219, 2.233]}, "ωB97M-V_chemical_potential_less_that_with_no_outer_waters_kJ_per_mol": -74.7}]}, {"species": "C₆H₈N₃O₂⁻", "spin": "singlet", "the_ligands'_movable_protons_are_on": {"ring N (like atom 4)": 1}, "most_positive_proton": {"on": "N", "ωB97M-V_charge_e": 0.343, "B3LYP-D4_bond_length_Å": 1.027}, "ωB97M-V_most_negative_donor's_charge_e": -0.76, "ωB97M-V_levels_eV": {"highest filled": -8.426, "lowest empty": 1.103}, "ωB97M-V_dipole_D": 8.77, "ωB97M-V_SMD_solvation_energy_kJ_per_mol": -278.2, "B3LYP-D4_zero_point_energy_kJ_per_mol": 387.1, "symmetry_number": 1, "searched": {"relaxations by the learned potential": 440, "constitutions ranked by DFT": 8, "forms that DFT began to relax": 18}, "other_forms": [{"form": "C₆H₈N₃O₂⁻", "spin": "singlet", "the_ligands'_movable_protons_are_on": {"ring N (like atom 5)": 1}, "free_energy_above_it_with_no_outer_waters_kJ_per_mol": {"ωB97M-V": -2.7, "PBE0-D3(BJ)": -1.7, "r²SCAN-D4": -2.8, "LC-ωPBE-D3(BJ)": -2.7}}], "forms_compared_with_outer_waters": {"about": "Each is from its own search, and as DFT left it. Their free energies are by ωB97M-V and the learned potential's vibrations, and are unsure by about 10 kJ/mol. ", "forms": [{"form": "C₆H₈N₃O₂⁻", "spin": "singlet", "the_ligands'_movable_protons_are_on": {"ring N (like atom 4)": 1}, "free_energy_kJ_per_mol": 0}, {"form": "C₆H₈N₃O₂⁻", "spin": "singlet", "the_ligands'_movable_protons_are_on": {"ring N (like atom 5)": 1}, "free_energy_kJ_per_mol": 1}]}, "its_clusters_with_outer_waters": [{"hydrogen_bonds_given_to_the_outer_waters": 1, "hydrogen_bonds_taken_from_them": 7, "ωB97M-V_charge_on_them_e": -0.47, "ωB97M-V_chemical_potential_less_that_with_no_outer_waters_kJ_per_mol": -13.9}, {"hydrogen_bonds_given_to_the_outer_waters": 1, "hydrogen_bonds_taken_from_them": 8, "ωB97M-V_charge_on_them_e": -0.51, "ωB97M-V_chemical_potential_less_that_with_no_outer_waters_kJ_per_mol": -20.8}, {"hydrogen_bonds_given_to_the_outer_waters": 1, "hydrogen_bonds_taken_from_them": 7, "ωB97M-V_charge_on_them_e": -0.48, "ωB97M-V_chemical_potential_less_that_with_no_outer_waters_kJ_per_mol": -19.3}]}, {"species": "[In(C₆H₈N₃O₂)(H₂O)₃]²⁺", "spin": "singlet", "coordination_number": 6, "shape": "octahedral", "opposite_each_other": ["H₂O and amine N of C₆H₈N₃O₂", "H₂O and carboxyl O of C₆H₈N₃O₂", "H₂O and ring N (like atom 4) of C₆H₈N₃O₂"], "bonds_to_the_centre": [{"donor": "carboxyl O of C₆H₈N₃O₂", "B3LYP-D4_lengths_Å": [2.186], "ωB97M-V_bond_orders": [0.36]}, {"donor": "ring N (like atom 4) of C₆H₈N₃O₂", "B3LYP-D4_lengths_Å": [2.202], "ωB97M-V_bond_orders": [0.41]}, {"donor": "amine N of C₆H₈N₃O₂", "B3LYP-D4_lengths_Å": [2.241], "ωB97M-V_bond_orders": [0.36]}, {"donor": "H₂O", "B3LYP-D4_lengths_Å": [2.217, 2.228, 2.237], "ωB97M-V_bond_orders": [0.31, 0.31, 0.3]}], "ωB97M-V_charges_e": {"In": 1.62, "C₆H₈N₃O₂": -0.19, "H₂O, on average": 0.19}, "the_ligands'_movable_protons_are_on": {"ring N (like atom 5)": 1}, "most_positive_proton": {"on": "O", "ωB97M-V_charge_e": 0.447, "B3LYP-D4_bond_length_Å": 0.974}, "ωB97M-V_levels_eV": {"highest filled": -9.28, "lowest empty": 0.087}, "ωB97M-V_dipole_D": 22.03, "ωB97M-V_SMD_solvation_energy_kJ_per_mol": -969.2, "B3LYP-D4_zero_point_energy_kJ_per_mol": 593.9, "symmetry_number": 1, "searched": {"relaxations by the learned potential": 264, "constitutions ranked by DFT": 32, "forms that DFT began to relax": 9}, "other_forms": [{"form": "[In(C₆H₈N₃O₂)(H₂O)₄]²⁺", "spin": "singlet", "shape": "pentagonal bipyramidal", "donors": {"amine N of C₆H₈N₃O₂": 1, "ring N (like atom 4) of C₆H₈N₃O₂": 1, "carboxyl O of C₆H₈N₃O₂": 1, "H₂O": 4}, "the_ligands'_movable_protons_are_on": {"ring N (like atom 5)": 1}, "free_energy_above_it_with_no_outer_waters_kJ_per_mol": {"ωB97M-V": 12.2, "PBE0-D3(BJ)": 18.6, "r²SCAN-D4": 10.4, "LC-ωPBE-D3(BJ)": 20.4}}, {"form": "[In(C₆H₁₀N₃O₂)(OH)₂(H₂O)₃]²⁺", "spin": "singlet", "shape": "octahedral", "donors": {"carboxyl O of C₆H₁₀N₃O₂": 1, "OH": 2, "H₂O": 3}, "the_ligands'_movable_protons_are_on": {"amine N": 1, "ring N (like atom 5)": 1, "ring N (like atom 4)": 1}, "free_energy_above_it_with_no_outer_waters_kJ_per_mol": {"ωB97M-V": 27.4, "PBE0-D3(BJ)": 23.8, "r²SCAN-D4": 9.3, "LC-ωPBE-D3(BJ)": 33.7}}], "B3LYP-D4_harmonic_wavenumbers_cm⁻¹": "42 49 54 69 75 87 93 108 113 121 131 144 172 210 216 239 291 300 326 342 350 371 453 464 466 473 488 582 623 630 646 653 657 661 680 692 724 811 826 868 888 916 947 992 1038 1076 1087 1098 1162 1170 1231 1236 1296 1324 1340 1364 1375 1393 1427 1490 1541 1582 1583 1584 1586 1621 1664 3044 3111 3124 3286 3290 3466 3533 3590 3717 3719 3721 3792 3795 3795", "B3LYP-D4_atoms_Å": "In 0.000 0.000 0.000; N -1.510 -1.096 -1.242; C -2.327 -0.026 -1.866; C -3.413 0.460 -0.890; C -2.952 1.184 0.345; C -3.672 2.058 1.122; N -2.857 2.404 2.177; C -1.683 1.772 2.043; N -1.707 1.019 0.945; C -1.422 1.136 -2.339; O -0.285 1.281 -1.749; O -1.839 1.882 -3.230; H -1.037 -1.650 -1.963; H -2.102 -1.746 -0.716; H -2.834 -0.421 -2.757; H -4.001 -0.427 -0.597; H -4.102 1.116 -1.440; H -4.680 2.449 1.014; H -0.844 1.877 2.727; O 0.332 -1.297 1.781; O 1.499 1.402 0.836; O 1.730 -1.066 -0.937; H -3.099 3.040 2.936; H -0.476 -1.544 2.265; H 0.806 -2.129 1.601; H 2.034 1.872 0.172; H 2.131 1.006 1.461; H 2.538 -1.103 -0.396; H 1.548 -1.982 -1.212", "forms_compared_with_outer_waters": {"about": "Each is from its own search, and as DFT left it. Their free energies are by ωB97M-V and the learned potential's vibrations, and are unsure by about 10 kJ/mol. ", "forms": [{"form": "[In(C₆H₈N₃O₂)(H₂O)₃]²⁺", "spin": "singlet", "shape": "octahedral", "donors": {"amine N of C₆H₈N₃O₂": 1, "ring N (like atom 4) of C₆H₈N₃O₂": 1, "carboxyl O of C₆H₈N₃O₂": 1, "H₂O": 3}, "the_ligands'_movable_protons_are_on": {"ring N (like atom 5)": 1}, "free_energy_kJ_per_mol": 0}, {"form": "[In(C₆H₈N₃O₂)(H₂O)₄]²⁺", "spin": "singlet", "shape": "pentagonal bipyramidal", "donors": {"amine N of C₆H₈N₃O₂": 1, "ring N (like atom 4) of C₆H₈N₃O₂": 1, "carboxyl O of C₆H₈N₃O₂": 1, "H₂O": 4}, "the_ligands'_movable_protons_are_on": {"ring N (like atom 5)": 1}, "free_energy_kJ_per_mol": 11}, {"form": "[In(C₆H₁₀N₃O₂)(OH)₂(H₂O)₃]²⁺", "spin": "singlet", "shape": "octahedral", "donors": {"carboxyl O of C₆H₁₀N₃O₂": 1, "OH": 2, "H₂O": 3}, "the_ligands'_movable_protons_are_on": {"amine N": 1, "ring N (like atom 5)": 1, "ring N (like atom 4)": 1}, "free_energy_kJ_per_mol": 29}]}, "its_clusters_with_outer_waters": [{"hydrogen_bonds_given_to_the_outer_waters": 8, "hydrogen_bonds_taken_from_them": 1, "ωB97M-V_charge_on_them_e": 0.56, "B3LYP-D4_bonds_to_the_centre_Å": {"ring N (like atom 4) of C₆H₈N₃O₂": [2.23], "amine N of C₆H₈N₃O₂": [2.241], "carboxyl O of C₆H₈N₃O₂": [2.247], "H₂O": [2.18, 2.196, 2.2]}, "ωB97M-V_chemical_potential_less_that_with_no_outer_waters_kJ_per_mol": -41.0}], "the_first_cluster's_B3LYP-D4_atoms_Å": "In 0.000 0.000 0.000; N -1.000 -1.145 -1.646; C -2.068 -0.277 -2.179; C -3.329 -0.364 -1.298; C -3.232 0.238 0.075; C -4.254 0.716 0.860; N -3.677 1.116 2.045; C -2.354 0.897 1.976; N -2.052 0.363 0.796; C -1.566 1.177 -2.304; O -0.571 1.516 -1.557; O -2.145 1.946 -3.080; H -0.293 -1.334 -2.365; H -1.366 -2.067 -1.355; H -2.349 -0.604 -3.190; H -3.591 -1.432 -1.217; H -4.160 0.118 -1.831; H -5.321 0.800 0.675; H -1.650 1.134 2.769; O 0.255 -1.537 1.553; O 0.887 1.494 1.317; O 1.992 -0.254 -0.889; H -4.166 1.520 2.843; H -0.576 -2.057 1.710; H 1.001 -2.187 1.439; H 1.489 2.123 0.821; H 1.465 1.086 2.021; H 2.701 -0.467 -0.226; H 1.996 -0.978 -1.590; O 3.284 4.628 2.225; H 2.548 5.193 2.506; H 2.966 4.179 1.406; O 2.474 3.184 0.023; H 1.886 3.520 -0.710; H 3.209 2.728 -0.415; O -2.095 -2.832 1.851; H -2.825 -2.192 1.846; H -2.252 -3.395 2.626; O 3.901 2.651 4.011; H 3.657 3.398 3.406; H 3.622 2.937 4.895; O 2.354 -3.160 1.199; H 2.609 -3.718 1.950; H 3.030 -2.439 1.143; O -1.618 -3.890 -0.731; H -1.796 -3.621 0.193; H -0.652 -4.066 -0.769; O 0.735 3.868 -1.895; H 0.172 3.057 -1.809; H 0.157 4.609 -1.658; O 3.959 -2.505 -4.336; H 4.705 -2.948 -3.900; H 3.780 -3.046 -5.121; O 2.618 0.491 3.080; H 3.090 1.269 3.491; H 2.290 -0.052 3.812; O 1.752 -2.123 -2.712; H 2.535 -2.306 -3.282; H 1.579 -2.949 -2.202; O 3.769 -0.865 1.036; H 3.464 -0.355 1.831; H 4.721 -0.707 0.949; O 1.153 -4.214 -1.022; H 1.479 -5.106 -1.212; H 1.642 -3.917 -0.216"}], "notes_on_the_results": {"doubts": ["[In(C₆H₈N₃O₂)(H₂O)₃]²⁺: In a cluster with outer waters: It has an imaginary wavenumber of 141i cm⁻¹, which was counted as real, so it may not be a minimum."]}, "run_times": ["a search by a learned potential (OrbMol-v2, with a cheap continuum), with single points by B3LYP-D4 in C-PCM water in PySCF, 2 runs (3 to 25 atoms): 18 to 179 s each on 8 vCPUs (AMD EPYC).", "relaxation of the likeliest forms by B3LYP-D4 in C-PCM water, in PySCF, 4 runs (19 to 25 atoms): 99 to 597 s each on 8 vCPUs (AMD EPYC, Intel Xeon).", "a search by a learned potential (OrbMol-v2, with a cheap continuum), with single points and forces by B3LYP-D4 in C-PCM water in PySCF (25 atoms): 411 s on 8 vCPUs (AMD EPYC).", "relaxation of the likeliest forms by B3LYP-D4 in C-PCM water, in PySCF (3 atoms): 17 s on 4 vCPUs (AMD EPYC).", "vibrations by B3LYP-D4 in C-PCM water, in PySCF (3 atoms): 5 s on 4 vCPUs (AMD EPYC).", "def2-TZVPD single points in PySCF, in four functionals in SMD water, and in ωB97M-V also in C-PCM and a vacuum, 9 runs (3 to 25 atoms): 11 to 590 s each on 4 vCPUs (AMD EPYC, Intel Xeon).", "vibrations by B3LYP-D4 in C-PCM water, in PySCF, 6 runs (19 to 29 atoms): 224 to 1,955 s each on 16 vCPUs (AMD EPYC, Intel Xeon).", "a search of outer waters by a learned potential (OrbMol-v2, with a cheap continuum), 13 runs (55 to 71 atoms): 778 to 2,517 s each on 32 vCPUs (AMD EPYC, Intel Xeon).", "relaxation with outer waters by B3LYP-D4 in C-PCM water, in PySCF, 10 runs (55 to 61 atoms): 725 to 1,252 s each on 16 vCPUs (AMD EPYC, Intel Xeon).", "def2-TZVPD single points in PySCF, in three functionals in SMD water, 2 runs (55 atoms): 1,072 to 1,727 s each on 16 vCPUs (AMD EPYC).", "def2-TZVPD single points in PySCF, in three functionals in SMD water, 9 runs (55 to 65 atoms): 621 to 1,542 s each on 32 vCPUs (AMD EPYC, Intel Xeon).", "vibrations with outer waters by B3LYP-D4 in C-PCM water, in PySCF, 14 runs (55 to 65 atoms): 1,533 to 5,706 s each on 32 vCPUs (AMD EPYC, Intel Xeon).", "a search by a learned potential (OrbMol-v2, with a cheap continuum), with single points by B3LYP-D4 in C-PCM water in PySCF (19 atoms): 250 s on 16 vCPUs (AMD EPYC).", "a search by a learned potential (OrbMol-v2, with a cheap continuum), with single points and forces by B3LYP-D4 in C-PCM water in PySCF, 2 runs (19 to 38 atoms): 260 to 1,482 s each on 16 vCPUs (AMD EPYC).", "relaxation of the likeliest forms by B3LYP-D4 in C-PCM water, in PySCF (38 atoms): 1,326 s on 16 vCPUs (AMD EPYC).", "def2-TZVPD single points in PySCF, in four functionals in SMD water, and in ωB97M-V also in C-PCM and a vacuum, 4 runs (29 to 35 atoms): 837 to 1,338 s each on 8 vCPUs (AMD EPYC, Intel Xeon).", "vibrations by B3LYP-D4 in C-PCM water, in PySCF, 2 runs (32 to 35 atoms): 1,098 to 1,785 s each on 32 vCPUs (AMD EPYC, Intel Xeon).", "relaxation with outer waters by B3LYP-D4 in C-PCM water, in PySCF, 3 runs (65 to 71 atoms): 1,158 to 1,215 s each on 32 vCPUs (AMD EPYC, Intel Xeon).", "def2-TZVPD single points in PySCF, in three functionals in SMD water, 2 runs (68 to 71 atoms): 1,078 to 1,190 s each on 60 vCPUs (Intel Xeon)."]}